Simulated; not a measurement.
{"formula": "Hf3TiRu4", "space_group": "Pmmm", "property": "plasma frequency and Fermi velocity", "method": {"name": "r²SCAN", "program": "The DFT code and BoltzTraP2 26.3.1", "known_error": "In our tests on 28 metals, its plasma frequencies missed the measured ones by 13% in the median and were mostly too high, most of all in the magnets Fe and FeSn, at 1.7 and 2.6 times the measured."}, "notes": ["BoltzTraP2 interpolated the bands from 276 irreducible k-points. The sums over the Fermi surface are at 300 K, without spin–orbit coupling. The plasma frequency is Drude's, unscreened. All electrons are taken to have one mean free path λ, which isn't calculated. Correlations that make electrons heavier are left out."], "structure": {"cell": {"a": 3.198, "b": 4.517, "c": 9.014}, "sites": [["Hf", "1a", 0, 0, 0], ["Hf", "2r", 0, 0.5, 0.255], ["Ti", "1c", 0, 0, 0.5], ["Ru", "1f", 0.5, 0.5, 0], ["Ru", "1h", 0.5, 0.5, 0.5], ["Ru", "2s", 0.5, 0, 0.2573]], "relaxed_in": "r²SCAN", "starting_structure": "a calculated one from the Alexandria database"}, "values": {"plasma_frequency_eV": 4.32, "rms_fermi_velocity_1e5_m_per_s": 7.72, "resistivity_times_mean_free_path_1e-16_ohm_m2": 20.6, "lowest_plasma_frequency_eV": 4.25, "highest_plasma_frequency_eV": 4.4, "resistivity_times_mean_free_path_along_best_axis_1e-16_ohm_m2": 20.0, "resistivity_times_mean_free_path_along_worst_axis_1e-16_ohm_m2": 21.2}, "ground_state": {"method": "r²SCAN", "program": "dft", "energy_above_hull_meV_per_atom": 25, "magnetic_order": "none"}, "notes_on_the_results": {"notes": ["The plasma frequency is 4.40 eV along a, 4.30 along b and 4.25 along c, with a root mean square of 4.32. On their own k-mesh, these sums have 0.19 states per eV and atom at the Fermi level.", "The resistivity times λ is 20.0 × 10⁻¹⁶ Ω m² along a, 20.7 along b and 21.2 along c, with a harmonic mean of 20.6."]}, "run_times": {"this_property": ["r²SCAN single point with band energies (8 atoms, 324 k-points, bands at 115 k-points): 25 s on 4 vCPUs (AMD EPYC).", "r²SCAN single point with band energies, 2 runs (8 atoms, 324 k-points): 18 s (bands at 320 k-points) and 19 s (bands at 276 k-points) on 16 vCPUs.", "BoltzTraP2, band interpolation and Boltzmann transport, 2 runs (8 atoms, 8 bands): 18 s (276 irreducible k-points) and 21 s (115 irreducible k-points) on 4 vCPUs (AMD EPYC).", "Together these used 14 vCPU-minutes."]}}